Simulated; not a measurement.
{"film": "amorphous In–Ga–Zn oxide (In:Ga:Zn = 2:1:1)", "defect": "one added H", "method": "Plane-wave PAW DFT in VASP 6.6.1, with the potentials In_d, Ga_d_GW, Zn, O and H, at 450 eV, in a periodic amorphous cell of about 72 metal atoms, made self-consistent at the one k-point (¼, ¼, ¼). Each run begins with a rough one in PBEsol, which in a charged cell gives a BRMIX warning, as it starts from neutral atoms. Every run is a single point at a structure that r²SCAN relaxed in our DFT code, in a cell that a learned potential had quenched. A defect's structure is a minimum from a search about one site. It needn't be the lowest there, nor its charge the stable one. The cell has one defect for about 100 O, and a uniform background cancels any charge. Its O are matched to the perfect film's by the least movement, which also names any vacant site, and a distance from the defect is from the nearest of that site and its H. r²SCAN and LAK are meta-GGAs, and HSE06 is a screened hybrid. A shift is a core electron's binding energy, as XPS sees it, less its element's mean in the perfect cell. An initial-state shift has no hole, and is that of the depth of r²SCAN's 1s level, for the metals too. A shift with the hole comes from the cost in total energy of taking an electron from one atom's O 1s, In 3d, Ga 2p or Zn 2p shell and out of the cell, while the valence electrons relax, without spin, and the atoms and the other core electrons are held. That cost less the 1s level's depth is set against its mean over eight O, or two atoms of that metal, drawn at random from the perfect cell, and the difference is added to the initial-state shift. A defect's cell is aligned with the perfect one on the levels of the half of the atoms that lie furthest from the defect. The atoms described are any hydroxyl's O, the nearest metal to any H on metal and, where electrons are trapped, the nearby metal or pair of metals whose spheres gain most s electrons in r²SCAN. Beside an H, those must also match the metals that hold the electrons in our DFT code. If that leaves no O or no metal, the most changed one is added, which is that within 4 Å whose 1s level the defect moves most, up or down. In, Ga and Zn count as bonded to O within 2.65, 2.35 and 2.5 Å, and to H within 2.45, 2.2 and 2.25, and H to O within 1.3.", "film's_making": "The film is modelled by 8 cubic, periodic and stoichiometric cells of 171 atoms, with no surface and no hydrogen of their own. A learned potential cooled each from a melt, at 10 K/ps from 1,900 to 700 K, at no pressure. r²SCAN relaxed the cells to zero pressure, though a cube keeps a shear stress of about 1 GPa, and aged them: it put a vacancy (neutral, and +2) or a proton at each O, or a hydride beside each metal atom, relaxed, undid that and relaxed again, and kept any form that was over 0.04 eV lower with no O–O or metal–metal bond. A wider search can still find lower ones. A sputtered or ALD film isn't made so, and its structure may differ.", "known_errors": "An initial-state shift can have the wrong sign beside a defect: in our first 450 or so defects, r²SCAN's hole added 0.4 to 1.0 eV at a hydroxyl, and took 0.3 to 1.0 eV from a metal with trapped electrons, 0.2 ± 0.1 from a hydride's metal and 0.1 ± 0.2 from an O beside a vacancy. Beside a charged defect that was alone, with no free carriers, the shifts would be roughly 0.2 eV higher for each positive charge and lower for each negative one, which can be 100% of them, and that isn't added. The few drawn atoms leave the zero of the shifts with a hole unsure by about 0.04 eV, or 8% of a shift of 0.5 eV. In five defects' cells, a cutoff of 600 eV or four k-points moved r²SCAN's shifts by at most 0.01 eV, or 2% of their mean size. Between gases, such shifts were within about 5% of those of PySCF with all electrons, though each metal had only two or three gases. No larger cell was tried, and no second code has repeated a film.", "lab_check": "Against hydroxyls' measured O 1s shifts in eight crystalline hydroxides and oxyhydroxides, r²SCAN's were 14% (0.16 eV) off on average, mostly too small, which passes our bar of 25%. LAK's and HSE06's were 12% off. In amorphous InGaZnO₄, ZnGa₂O₄ and ZnAl₂O₄, seven separations of O 1s from a metal's line, less the same in that metal's own oxide, were 92% (0.23 eV) off in r²SCAN, which misses that bar, though the sources themselves scatter by 0.1 to 0.3 eV. The shifts of metal–metal bonds in GaSe and InSe had the right sign and were 33% too small, but are too few for a test. No shift at a vacancy or a hydride was checked.", "series": "XPS shifts: added H atoms in amorphous In–Ga–Zn oxide (In:Ga:Zn = 2:1:1)", "cell": {"name": "cell 7, site 111", "atoms_with_no_defect": "In36 Ga18 Zn18 O99", "side_Å": 13.11, "film's_density_g/cm³": 6.1}, "charge": "−1", "hydrogen_is": "a hydroxyl", "atoms_within_4_Å_of_the_defect_or_described_below,_by_their_numbers_in_this_cell,_xyz_in_Å": "H 171: 0.00 0.00 0.00; O 112: -0.67 -0.66 0.30; O 165: 0.95 1.33 -0.67; In 27: 0.64 -2.38 0.57; Zn 71: -2.15 -0.76 -1.10; In 11: -0.43 2.47 0.47; In 23: 1.30 -0.20 -2.24; O 106: 1.97 -0.95 1.54; Zn 59: -1.88 0.17 1.92; O 148: -0.69 -0.84 -2.50; O 98: 0.18 1.50 2.31; O 111: 1.96 -1.82 -1.05; O 166: -2.31 1.86 1.08; Ga 52: 1.55 0.36 2.76; Ga 53: 2.74 1.93 -0.69; O 161: -3.50 0.55 -1.24; O 86: -0.18 -3.02 2.42; O 75: -0.85 3.69 -1.20; In 24: 3.65 -1.57 0.41; In 3: -2.52 -2.35 2.05", "about_this_form": ["Its H is bonded as at charge +1, and metals nearby trap the two further electrons. Except in Ga-rich films with no In, such forms nearly always lie over their site's form at +1 in HSE06, even with the Fermi level at the conduction edge."], "atoms": [{"line": "O 1s of atom 112", "is": "a hydroxyl's O", "neighbours_(and_how_many_O_each_metal_has)": "Zn at 2.04 Å (4 O), Zn at 2.18 Å (4 O), In at 2.18 Å (6 O); H at 0.989 Å", "from_the_defect_Å": 0.99, "in_the_perfect_film": "Zn at 1.97 Å (4 O), Zn at 2.02 Å (4 O), In at 2.17 Å (6 O), In at 2.17 Å (6 O)", "moved_from_there_Å": 0.96, "initial-state_shift_in_r²SCAN_eV": 1.07, "of_which_the_change_from_the_perfect_film_eV": 0.48, "shift_with_the_hole_eV": {"r²SCAN": 1.46, "LAK": 1.56, "HSE06": 1.46}}, {"line": "In 3d of atom 3", "is": "a metal with a share of the trapped electrons", "neighbours": "O at 2.18, 2.26, 2.35 and 2.46 Å; nearest metal Zn at 2.60 Å", "from_the_defect_Å": 4.01, "in_the_perfect_film": "O at 2.15, 2.17, 2.20, 2.20, 2.26 and 2.27 Å; nearest metal Zn at 2.92 Å", "moved_from_there_Å": 0.23, "s_electrons_gained_in_r²SCAN": 0.28, "initial-state_shift_in_r²SCAN_eV": 0.34, "of_which_the_change_from_the_perfect_film_eV": -0.02, "shift_with_the_hole_eV": {"r²SCAN": -0.26, "LAK": -0.23, "HSE06": -0.33}}], "other_atoms_within_4_Å": {"columns": "the atom (and its neighbours), its distance from the defect in Å, its initial-state shift in r²SCAN, and the change in that from the perfect film, in eV", "rows": ["O 165 (In2Ga) 1.77 0.31 0.21", "In 27 (6 O) 2.53 0.30 -0.07", "Zn 71 (4 O) 2.53 -0.09 0.29", "In 11 (5 O) 2.56 -0.08 -0.17", "In 23 (6 O) 2.60 -0.21 0.10", "O 106 (In2Ga) 2.68 -0.12 -0.11", "Zn 59 (4 O) 2.69 0.56 0.15", "O 148 (In3Zn) 2.73 0.00 -0.11", "O 98 (In2GaZn) 2.76 0.30 -0.54", "O 111 (In3Zn) 2.87 0.06 0.00", "O 166 (In2Zn) 3.16 -0.34 -0.22", "Ga 52 (4 O) 3.19 -0.07 -0.19", "Ga 53 (4 O) 3.42 0.04 0.14", "O 161 (InZn2) 3.75 -0.46 0.03", "O 86 (In4) 3.88 -0.11 -0.11", "O 75 (In3) 3.97 -0.06 -0.13", "In 24 (5 O) 4.00 0.02 -0.03"]}, "initial-state_shifts_in_r²SCAN_of_the_cell's_98_O_other_than_a_hydroxyl's": {"mean_change_from_the_perfect_film_of_the_9_within_4_Å_eV": -0.11, "greatest_eV": {"here": 0.86, "at_the_same_sites_in_the_perfect_film": 0.89}, "number_over_+0.8_eV": {"here": 3, "at_the_same_sites_in_the_perfect_film": 2}}, "rough_addition_to_the_shifts_beside_the_defect_if_it_were_alone,_with_no_background_or_free_carriers,_as_a_point_charge_in_the_film's_calculated_static_permittivity_eV": -0.19, "mean_seconds_for_one_hole_on_16_vCPUs,_with_the_last_two_starting_from_r²SCAN's_orbitals": {"the start in PBEsol": 284, "r²SCAN": 404, "LAK": 528, "HSE06": 2516}, "run_times": ["r²SCAN ground state, with core levels and field gradients, in VASP, 2 runs (171 to 172 atoms): 644 to 898 s each on 16 vCPUs (Intel Xeon).", "single points with a core hole in r²SCAN, then LAK, then HSE06, in VASP, 2 runs (172 atoms): 3,677 to 3,789 s each on 16 vCPUs (AMD EPYC, Intel Xeon).", "LAK ground state, with core levels and field gradients, in VASP (172 atoms): 1,018 s on 16 vCPUs (Intel Xeon).", "HSE06 ground state, with core levels and field gradients, in VASP (172 atoms): 3,167 s on 16 vCPUs (AMD EPYC)."]}